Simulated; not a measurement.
{"formula": "SrMg3SnN4", "space_group": "Cm", "property": "band gap under pressure", "method": {"name": "r²SCAN, from cells of slightly less and more volume with the shape and atoms relaxed, at 0 K", "program": "dft", "known_error": "In our tests of r²SCAN on nine mostly stiff crystals without moments, the gap's dE/d ln V was on average 1.0 eV from the measured one and its dE/dP 7 meV per GPa, though a soft crystal's error per GPa can be many times that."}, "notes": ["The slopes leave out spin–orbit coupling, which can change them.", "The remaining notes are on the crystal's structure and ground state.", "The gap in r²SCAN is typically 20 to 30% too narrow, by our tests."], "values": {"gap_slope_with_pressure_meV_per_GPa": 31.6, "gap_slope_with_log_volume_eV": -3.35, "least_direct_gap_slope_with_log_volume_eV": -3.45, "hydrostatic_bulk_modulus_GPa": 106}, "structure": {"cell": {"a": 12.083, "b": 3.453, "c": 8.53, "beta": 134.4}, "sites": [["Sr", "2a", 0, 0, 0], ["Mg", "2a", 0.176, 0, 0.8396], ["Mg", "2a", 0.3687, 0, 0.5541], ["Mg", "2a", 0.8035, 0, 0.1846], ["Sn", "2a", 0.6291, 0, 0.458], ["N", "2a", 0.2334, 0, 0.6591], ["N", "2a", 0.3999, 0, 0.1829], ["N", "2a", 0.5886, 0, 0.8559], ["N", "2a", 0.7475, 0, 0.3628]], "relaxed_in": "r²SCAN", "starting_structure": "a calculated one, made by putting other elements into a structure from the Materials Project or the Crystallography Open Database and relaxing it with the learned potential PET-OMat"}, "ground_state": {"method": "r²SCAN", "program": "dft", "energy_above_hull_meV_per_atom": 34, "band_gap_eV": 1.4, "band_gap_with_spin_orbit_eV": 1.4, "magnetic_order": "none"}, "notes_on_the_results": {"notes": ["With 2% less and more volume (steps of 0.02 in ln V), and the shape and atoms relaxed, the pressure changes by +2.21 and −2.03 GPa, which is a bulk modulus of 106 GPa. Each 1% of volume changes a by 0.35%, b by 0.30% and c by 0.39%, and the angles too.", "The r²SCAN gap changes by +68 meV when squeezed and by −66 meV when stretched, so dE/d ln V is −3.35 eV and dE/dP is 31.6 meV per GPa.", "The least direct gap changes by +70 meV when squeezed and by −68 meV when stretched, so its dE/d ln V is −3.45 eV and its dE/dP is 32.6 meV per GPa.", "The remaining notes are on the crystal's structure and ground state.", "The crystal lies 34 meV per atom above another structure of this formula, one built by analogy with a form of SrMg₃SiN₄, in space group I4_1/a."]}, "run_times": {"this_property": ["r²SCAN relaxation in a fixed cell, 7 runs (9 atoms, 324 k-points): from 12 s (2 steps) to 34 s (6 steps) on 16 vCPUs (Intel Xeon), summing to 2.5 min.", "r²SCAN single point with band energies, 3 runs (9 atoms, 81 k-points, bands at 67 k-points): 14 s each on 4 vCPUs (Intel Xeon), summing to 42 s.", "Together these used 42 vCPU-minutes."]}}